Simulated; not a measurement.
{"formula": "HfS2", "space_group": "P-3m1", "property": "a dopant's or impurity's charge states, levels and formation energy", "of": {"defect": "Cr on Hf's site"}, "series": ["Guests on Hf's site in HfS2 (P-3m1)", "Cr on Hf's site in different crystals"], "results": {"r²SCAN+rVV10": {"method": {"name": "r²SCAN+rVV10 supercell at one k-point, searched from several starting structures in PBEsol, corrected for its size, and set against HSE06's band edges, with the energies of the states that are stable or nearly so from a larger supercell of 108 atoms at four k-points", "program": "VASP 6.6.1 for the supercells and the alignment of the band edges, and our DFT code for the host's permittivities, gap in HSE06 and competing phases, with our own scripts for the search, the relaxations and the size correction", "known_error": "As it's run here, against 45 measured levels of 3d metals on a site (19 in Si or Ge), this method was 0.21 eV off on average, or 17% of the gap (101% at worst), and mostly too high, where guessing mid-gap is 24% off. Any that it didn't find in the gap (8) count as at its edge. That missed our pass mark, since it often mistook the change from one guest to another. As it's run here, 30 levels of 3d metals were 0.19 eV from measured ones on average, or 22% of their mean depth, and mostly too high. Any that it didn't find in the gap (1) count as at its edge. The tests of the method as it's run here weren't blind: the calculation, and our rules for which values count, were refined after results on those cases had been seen, though nothing was fitted to them. With earlier builds and no larger supercell, a blind test passed our mark on 28 levels of Ti to Cu, nearly all in tetrahedral semiconductors, whose depths were 0.18 eV from measured ones on average (21% of the mean depth), though both in gaps of over 3.5 eV were 0.8 eV too high. Formation energies were checked only for 8 interstitial 3d metals in Si, and were 0.43 eV (16%) from measured ones on average, and mostly too low.", "formation_energies": "They are VASP's, all lowered by 0.08 eV, which is our DFT code's difference from it on single points at a charge of −1, each with its own elements. That is because VASP's PAW files here are lighter."}, "values": {"host_band_gap_in_HSE06_eV": 1.85, "stable_charges": [0, -1], "further_charges_may_be_stable": true, "transition_levels": [{"charges": "0/-1", "above_valence_band_eV": null, "below_conduction_band_eV": null}], "formation_energy_with_fermi_level_at_valence_band_top_eV": {"0": null, "-1": 1.26}, "formation_energy_with_fermi_level_in_mid_gap_eV": 0.33, "growth_for_these_energies": {"favours_the_defect": "most", "chemical_potentials_from_elements_at_0_K_eV": {"Cr": -2.43, "Hf": -5.1}, "in_equilibrium_with": ["solid Cr₂S₃ from the Materials Project", "solid HfS₃ from the Materials Project"]}, "unpaired_electrons": {"-1": 3}}, "bader_charges": {"method": "Bader's partition of r²SCAN+rVV10's density in our DFT code, on VASP's structures and spins, in units of e. They are usually much smaller than formal charges.", "by_the_cell's_charge": {"−1": {"guest": 1.41, "atom_that_it_replaces": 2.25, "nearest_neighbours": [{"element": "S", "count": 6, "mean_charge": -1.07, "in_the_perfect_crystal": -1.12}]}}}, "second_code": {"method": "Our DFT code repeated the stable states in r²SCAN+rVV10 as single points on VASP's structures and spins, with its own PAW files and its own energies of the elements. It then searched each for a lower electronic state, with the spin free and the atoms held. The structures, the band edges, any change in a larger supercell and any hydrogen-like estimate are taken from the first calculation, so those aren't checked.", "formation_energy_from_the_elements_in_mid_gap": {"VASP_eV": 3.08, "dft_eV": 3.01, "difference_as_percent": -2.5}, "search_by_charge": {"−1": "It found no state more than 0.05 eV lower."}}}, "HSE06": {"method": {"name": "HSE06 supercell at one k-point, with the atoms relaxed from where r²SCAN+rVV10 left them after a search in PBEsol, and corrected for its size, with r²SCAN+rVV10's changes of energy in a larger supercell of 108 atoms at four k-points", "program": "Our DFT code, after the semilocal runs in VASP 6.6.1, with our own scripts for the search, the relaxations and the size correction", "known_error": "As it's run here, against 45 measured levels of 3d metals on a site (19 in Si or Ge), this method was 0.18 eV off on average, or 16% of the gap (101% at worst), where guessing mid-gap is 24% off. Any that it didn't find in the gap (7) count as at its edge. That missed our pass mark, since it often mistook the change from one guest to another. As it's run here, 30 levels of 3d metals were 0.18 eV from measured ones on average, or 21% of their mean depth. Any that it didn't find in the gap (5) count as at its edge. The tests of the method as it's run here weren't blind: the calculation, and our rules for which values count, were refined after results on those cases had been seen, though nothing was fitted to them."}, "values": {"host_band_gap_eV": 1.86, "stable_charges": [0, -1], "transition_levels": [{"charges": "0/-1", "above_valence_band_eV": 0.08, "below_conduction_band_eV": 1.78, "doubt": "Its hole may be widely spread, which in so small a cell makes it too deep"}]}}, "DD-RSH-CAM": {"method": {"name": "DD-RSH-CAM supercell at one k-point, with the atoms relaxed from where r²SCAN+rVV10 left them after a search in PBEsol, and corrected for its size, with r²SCAN+rVV10's changes of energy in a larger supercell of 108 atoms at four k-points", "program": "Our DFT code, after the semilocal runs in VASP 6.6.1, with our own scripts for the search, the relaxations and the size correction", "known_error": "As it's run here, against 42 measured levels of 3d metals on a site (19 in Si or Ge), this method was 0.23 eV off on average, or 19% of the gap (89% at worst), where guessing mid-gap is 24% off. Any that it didn't find in the gap (7) count as at its edge. That missed our pass mark, since it often mistook the change from one guest to another. It gave no value for 3 more. As it's run here, 27 levels of 3d metals were 0.44 eV from measured ones on average, or 51% of their mean depth. We count that as a miss. Any that it didn't find in the gap (7) count as at its edge. It gave no value for 3 more, which may be the harder ones. The tests of the method as it's run here weren't blind: the calculation, and our rules for which values count, were refined after results on those cases had been seen, though nothing was fitted to them."}, "values": {"stable_charges": null, "transition_levels": null}}}, "agreement": "The functionals r²SCAN+rVV10 and HSE06 agree that this defect can turn negative (an acceptor level), and that it is stable at a charge of 0 and −1. A level counts here however deep it is, and needn't dope the crystal. Further charges may be stable in r²SCAN+rVV10. The defect has no settled list of charges in DD-RSH-CAM. No level has a value in two of them. Levels that aren't settled in r²SCAN+rVV10 and DD-RSH-CAM are left out of this comparison, and may differ more. These results aren't independent: the hybrids start from r²SCAN+rVV10's structures and spins, or from each other's, and try no other charge, and r²SCAN+rVV10 takes HSE06's band edges.", "formation_energy_from_the_elements_in_mid_gap": {"about": "The guest comes from its element at 0 K, and any atom that it replaces returns to its own, so no compound limits their chemical potentials. The Fermi level is in the middle of HSE06's gap, and each method has its own lowest charge there. The elements have r²SCAN's structures and magnetic orders in each method, but for weak moments and moves worth under 0.05 eV, and any change that r²SCAN found in a larger supercell is added in each. Unless it's noted otherwise, the r²SCAN and rev-vdW-DF2 values are VASP's, shifted by our DFT code's difference from it on single points in r²SCAN. The HSE06 value comes from the same code and supercells as its levels, with no dispersion forces. The rev-vdW-DF2 value comes from single points in VASP on r²SCAN's structures and spins, at each charge within 0.5 eV of the lowest in r²SCAN. HSE06's and rev-vdW-DF2's formation energies haven't been checked against measurements. HSE06's value rests on elemental Cr and Hf, and a hybrid is poorly suited to a magnetic metal.", "r²SCAN+rVV10": {"program": "VASP, shifted towards our DFT code", "charge": -1, "energy_eV": 3.01}, "HSE06": {"program": "our DFT code", "charge": -1, "energy_eV": 2.87, "by_charge_with_fermi_level_at_valence_band_top_eV": {"0": 3.71, "−1": 3.8}}, "rev-vdW-DF2": {"program": "VASP, shifted towards our DFT code", "charge": -1, "energy_eV": 3.09}, "agreement": {"on_the_sign": "they agree", "spread_eV": 0.22, "spread_as_percent_of_the_mean_size": 7}}, "explaining_quantities": {"about": "These are for the first supercell, and the charges that came out stable, except those whose energy is only an estimate. Each functional relaxes from the last one's structure, and stops once it's predicted to gain under 8 meV more (16 in r²SCAN, after its first step), so distances may be a few hundredths of an Å off its own minimum, or still the last one's. One k-point can split bonds that should be equal, by as much as 6% for a soft centre in a narrow gap, and so a splitting of that size doesn't show a real distortion. A guest's move off its site may be false too. Orbitals are Kohn–Sham ones at the supercell's one k-point, which misses the band edges, and count from that functional's own valence-band top with no correction for the cell's charge, so they aren't transition levels. The nearest atoms needn't all be bonded.", "host_band_edges_on_r²SCAN+rVV10's_structure_with_the_mean_potentials_aligned": {"r²SCAN+rVV10": {"valence_band_top_eV": 0.0, "conduction_band_bottom_eV": 1.35}, "HSE06": {"valence_band_top_eV": -0.3, "conduction_band_bottom_eV": 1.55}}, "host_static_permittivity_in_r²SCAN_principal_values": [5.4, 35.5, 35.5], "r²SCAN+rVV10": {"moments_and_shares": "within VASP's atomic spheres", "nearest_atoms_of_the_replaced_atom_Å": {"S": [2.54, 2.54, 2.54, 2.54, 2.54, 2.54]}, "by_charge": {"-1": {"nearest_atoms_Å": {"S": [2.46, 2.46, 2.46, 2.46, 2.46, 2.46]}, "guest_off_its_site_Å": 0.0, "largest_move_of_a_host_atom_Å": 0.08, "the_cell's_moment_μB": 3, "moment_on_the_guest_μB": 2.73, "highest_filled_orbital": {"eV": 0.02, "percent_on_the_guest": 15}, "lowest_empty_orbital": {"eV": 1.49, "percent_on_the_guest": 0}}}}, "HSE06": {"moments_and_shares": "Hirshfeld's and Voronoi's, in our DFT code", "nearest_atoms_of_the_replaced_atom_Å": {"S": [2.54, 2.54, 2.54, 2.54, 2.54, 2.54]}, "by_charge": {"0": {"nearest_atoms_Å": {"S": [2.44, 2.45, 2.45, 2.45, 2.45, 2.45]}, "guest_off_its_site_Å": 0.01, "largest_move_of_a_host_atom_Å": 0.1, "the_cell's_moment_μB": 2, "moment_on_the_guest_μB": 2.96, "highest_filled_orbital": {"eV": -0.14, "percent_on_the_guest": 0}, "lowest_empty_orbital": {"eV": 0.19, "percent_on_the_guest": 2}}, "-1": {"nearest_atoms_Å": {"S": [2.45, 2.45, 2.45, 2.45, 2.46, 2.45]}, "guest_off_its_site_Å": 0.0, "largest_move_of_a_host_atom_Å": 0.09, "the_cell's_moment_μB": 3, "moment_on_the_guest_μB": 2.95, "highest_filled_orbital": {"eV": -0.02, "percent_on_the_guest": 1}, "lowest_empty_orbital": {"eV": 2.01, "percent_on_the_guest": 0}}}}, "DD-RSH-CAM": {"moments_and_shares": "Hirshfeld's and Voronoi's, in our DFT code", "nearest_atoms_of_the_replaced_atom_Å": {"S": [2.54, 2.54, 2.54, 2.54, 2.54, 2.54]}, "by_charge": {"0": {"is_settled": false, "nearest_atoms_Å": {"S": [2.45, 2.45, 2.45, 2.46, 2.46, 2.46]}, "guest_off_its_site_Å": 0.0, "largest_move_of_a_host_atom_Å": 0.09, "the_cell's_moment_μB": 2, "moment_on_the_guest_μB": 3.04, "highest_filled_orbital": {"eV": -0.15, "percent_on_the_guest": 0}, "lowest_empty_orbital": {"eV": 0.45, "percent_on_the_guest": 1}}, "-1": {"is_settled": false, "nearest_atoms_Å": {"S": [2.46, 2.46, 2.46, 2.46, 2.46, 2.46]}, "guest_off_its_site_Å": 0.0, "largest_move_of_a_host_atom_Å": 0.08, "the_cell's_moment_μB": 3, "moment_on_the_guest_μB": 3.03, "highest_filled_orbital": {"eV": -0.03, "percent_on_the_guest": 1}, "lowest_empty_orbital": {"eV": 2.23, "percent_on_the_guest": 0}}}}}, "structure": {"host": {"relaxed_in": "r²SCAN+rVV10", "relaxed_by": "our DFT code", "cell": {"a": 3.63, "c": 5.88}, "sites": [["Hf", "1a", 0, 0, 0], ["S", "2d", "1/3", "2/3", 0.2446]], "starting_structure": "a calculated one from the Materials Project"}, "defect_in_r²SCAN+rVV10": {"supercell_vectors_Å": [[10.891, 0.0, 0.0], [5.446, 9.432, 0.0], [0.0, 0.0, 11.76]], "the_16_nearest_atoms_from_the_guest_by_charge_Å": {"-1": [["S", 0.0, 2.03, 1.39], ["S", 1.75, -1.01, 1.4], ["S", -1.75, 1.01, -1.4], ["S", 0.0, -2.03, -1.4], ["S", -1.75, -1.01, 1.4], ["S", 1.75, 1.01, -1.4], ["Hf", -3.58, 0.0, 0.0], ["Hf", 3.58, 0.0, 0.0], ["Hf", -1.79, -3.1, 0.0], ["Hf", 1.79, 3.1, 0.0], ["Hf", -1.79, 3.1, 0.0], ["Hf", 1.79, -3.11, 0.0], ["S", 3.64, 2.1, 1.42], ["S", -3.64, -2.1, -1.42], ["S", -3.64, 2.1, 1.43], ["S", 3.64, -2.1, -1.43]]}}}, "notes": {"on all the methods": ["Charges from +2 to −2 were calculated, in a supercell of 54 atoms whose images lie 10.9 Å apart. There, at one mean-value k-point, away from Γ, VASP relaxed 36 defect structures with PBEsol, and then, with r²SCAN+rVV10, the best at each charge that the defect held. A relaxation stops, often at its first step in the second functional, once it is predicted to gain under 4 meV more in the first or 8 meV in the second (16 after its first step), and that gain is counted. One that runs out of steps may have up to 50 meV left. The size correction (after Kumagai and Oba) uses a static permittivity of 5 to 36 by axis. Of the structures in PBEsol, 8 began from random distortions, at charges of 0 and −1. Where PBEsol left other forms near the best there, the lowest few were relaxed in r²SCAN+rVV10 too. That stage found no clearly lower state that is counted.", "Every value leaves out spin–orbit coupling, which in r²SCAN+rVV10 hardly changes the host's gap.", "The host was relaxed with its symmetry kept. On a coarser k-mesh that both codes took, VASP's gap with the supercell's PAW files differs from our DFT code's in HSE06 by −0.019 eV (−1.0%), and in DD-RSH-CAM by −0.070 eV (−3.4%). The conduction-band bottom is set by our DFT code's gap, so depths below it from VASP's cells would change by as much against VASP's own.", "DD-RSH-CAM's share of exact exchange comes from the electronic permittivity in r²SCAN, and wasn't made self-consistent. Fitted to the screening in the random-phase approximation on r²SCAN's bands, its inverse range is 1.31 Å⁻¹.", "The search can still miss a lower structure. In 91 settled defects of a random sample, twelve further random starting structures at each charge that they held lowered the least energy at some Fermi level by over 0.1 eV in 11, in r²SCAN's first supercell. The median of those falls was 0.4 eV (17% of the gap), and the largest 1.9 eV. Counting unstable charges too, 27 of 424 states fell by over 0.1 eV. This record's values include no such further random structures.", "To scale any error here, 0.1 eV is 5.4% of this crystal's gap in HSE06. The tests and other runs of ours that the methods' notes cite mostly used earlier builds of the programs."], "on r²SCAN+rVV10": ["Aligned by the mean electrostatic potential, HSE06's valence-band top lies 0.30 eV below r²SCAN+rVV10's, and its conduction-band bottom 0.20 eV above r²SCAN+rVV10's, whose gap is 1.35 eV with the supercell's settings. Unless it is said below, a deep level stays put while those edges move, so its depth changes by that edge's shift.", "With r²SCAN+rVV10, VASP also relaxed the states that are stable or nearly so in a larger supercell, of 108 atoms whose images lie 13.9 Å apart, and corrected them likewise. That changed their energies by −0.09 eV at 0 and −0.07 eV at −1. In that cell they and the perfect crystal were last relaxed with four k-points in place of one, which by itself changed their energies by up to 0.01 eV, except that a state with a trapped or a widely spread carrier kept one, and takes that change from a state without it. The results include those changes, while the structures are the first cell's. Any other charge takes the change of the nearest one that was repeated. Counting from the valence-band top, the first cell alone gave (0/−1) not settled.", "The level (0/−1) isn't given: a further hole may well be held like the one before it, but this method can't show how deeply. It isn't known whether the defect can turn positive.", "At a charge of −1, with three unpaired electrons and 94% of the atoms' spin on one Cr, it has 6 S at 2.46 Å, where Hf had 6 S at 2.54 Å.", "Where Cr has a partly filled d or f shell, its levels are less sure, since r²SCAN misplaces such a shell. At a charge of +2 a state with two unpaired electrons lay lowest in PBEsol, but had some of its charge in a band. So the one that was kept, with no unpaired electrons, may be an excited state, and that charge more stable than it seems.", "These further numbers aren't settled. By r²SCAN+rVV10's own states, at +2, +1, 0, −1 and −2, (0/−1) lies 0.01 eV inside the valence band. A carrier in a wide orbital is counted from its band edge there, and moves with it from r²SCAN to HSE06. The energy of so spread a hole depends on the cell. At its one k-point, the perfect crystal's highest filled level lies 0.20 eV below the valence-band top.", "These numbers aren't settled, and are only for information. With the Fermi level at the valence-band top, the formation energy came out at 1.23 eV or less at a charge of 0. A bound isn't a run's energy, but that of the next charge with a weakly bound carrier added.", "No formation energy is given at a charge of +2 or −2, where the spin that lay lowest in PBEsol had some of its charge in a band, so that the one that was kept may be an excited state.", "With the Fermi level less than 0.59 eV below the conduction-band bottom its energy is below zero, so it would form until it had pushed the Fermi level back.", "The chemical potentials rest on energies at 0 K in r²SCAN+rVV10, by our DFT code, of the elements, the host and any competing phases, each relaxed within its symmetry and searched for lower magnetic states in small cells. Those phases were picked from lists of known and predicted crystals by earlier calculations and learned potentials' estimates, so one may have been missed. Unmeasured cells that seem to be only the host with a little of the guest weren't counted.", "Only the nearest neighbours are listed, so longer bonds may be left out."], "on HSE06": ["Our DFT code then relaxed the perfect cell and six of the defect's structures in HSE06, on the same lattice but without dispersion forces. The perfect cell's atoms moved by up to 0.01 Å, which gained 0.01 eV, and the defect's structures were given the same moves beforehand. The valence-band top and the gap of 1.86 eV are HSE06's by our DFT code for the crystal's own cell, whose atoms were relaxed likewise, but on a k-mesh and with its symmetry kept. That widened the gap by 0.01 eV.", "A carrier is widely spread in the hybrid. In so small a cell such a hole's exchange with itself and the size correction tend to make its level too deep, and it may really be shallow.", "At each structure's end our DFT code searched for a lower electronic state, with the net spin free. The atoms were held in that search, so it can miss a state that is lower only once they have moved. At a charge of +2 it found a state 1.24 eV lower, with a net moment of 2.0 μB, which isn't counted, since a carrier is in a band or a wide orbital there, which gains too much by exchange with itself in so small a cell. At a charge of −2 it found a state 2.28 eV lower, with a net moment of 4.0 μB, which isn't counted, since a carrier is in a band or a wide orbital there, which gains too much by exchange with itself in so small a cell.", "With r²SCAN+rVV10, VASP also relaxed the states that are stable or nearly so in a larger supercell, of 108 atoms whose images lie 13.9 Å apart, and corrected them likewise. That changed their energies by −0.09 eV at 0 and −0.07 eV at −1. In that cell they and the perfect crystal were last relaxed with four k-points in place of one, which by itself changed their energies by up to 0.01 eV, except that a state with a trapped or a widely spread carrier kept one, and takes that change from a state without it. HSE06 wasn't run in that cell, and its energies at those charges are given the same changes. Any other charge takes the change of the nearest one that was repeated.", "As the Fermi level rises through the gap, the defect's charge goes from 0 to −1. (0/−1) lies 0.08 eV above the valence-band top and 1.78 eV below the conduction-band bottom. No positive state was found to be stable in the gap.", "Counting from the valence-band top, the study from r²SCAN+rVV10's energies, in HSE06's gap of 1.85 eV on r²SCAN's structure, has (0/−1) not settled.", "At a charge of 0, with two unpaired electrons and 73% of the atoms' spin on one Cr, it has 6 S at 2.45 Å, where Hf had 6 S at 2.55 Å. At a charge of −1, with three unpaired electrons and 98% of the atoms' spin on one Cr, it has 6 S at 2.45 Å, where Hf had 6 S at 2.55 Å.", "The defect's own relaxation in HSE06 gained 0.05 eV at +2, 0.02 eV at 0, 0.03 eV at −1 and 0.08 eV at −2. At a charge of 0 a carrier has a wide orbital, which in so small a cell gains up to 0.11 eV too much by exchange with itself, so it may be bound that much less.", "Where Cr has a partly filled d or f shell, its levels are less sure, since its starting structures and spins come from semilocal functionals, and a hybrid too can misplace such a shell.", "These further numbers aren't settled. Another state at a charge of −2 isn't counted, since some of the charge is in a band. If it is counted, then by HSE06's own states, at +2, 0, −1 and −2, (−1/−2) lies 0.31 eV below the conduction-band bottom. The energy of so spread an electron depends on the cell. At its one k-point, the perfect crystal's lowest empty level lies 0.24 eV above the conduction-band bottom, and the electron gains up to 0.11 eV by exchange with itself.", "Only the nearest neighbours are listed, so longer bonds may be left out."], "on DD-RSH-CAM": ["Our DFT code then relaxed the perfect cell and six of the defect's structures in DD-RSH-CAM, on the same lattice but without dispersion forces. The perfect cell's atoms moved by up to 0.01 Å, which gained 0.02 eV, and the defect's structures were given the same moves beforehand. The valence-band top and the gap of 2.07 eV are DD-RSH-CAM's by our DFT code for the crystal's own cell, whose atoms were relaxed likewise, but on a k-mesh and with its symmetry kept. That hardly changed the gap. DD-RSH-CAM's share of exact exchange falls from 100% at short range to 13% at long range, which is the inverse of the crystal's electronic permittivity, and is half way between at 0.4 Å. Where a band edge is made of d levels whose shell isn't full, DD-RSH-CAM's gap can be far too wide: by 1 to 3 eV in the monoxides from MnO to NiO (Liu et al., 2020, J. Phys.: Condens. Matter 32, 015502). In our tests it is 0.7 eV too wide in TiO₂, whose shell is empty, and in LiCoO₂, whose cobalt has no moment, it is 6.5 eV where HSE06 gives 4.2.", "At each structure's end our DFT code searched for a lower electronic state, with the net spin free. The atoms were held in that search, so it can miss a state that is lower only once they have moved. At a charge of −2 it found a state 2.67 eV lower, with a net moment of 4.0 μB, which isn't counted, since a carrier is in a band or a wide orbital there, which gains too much by exchange with itself in so small a cell.", "With r²SCAN+rVV10, VASP also relaxed the states that are stable or nearly so in a larger supercell, of 108 atoms whose images lie 13.9 Å apart, and corrected them likewise. That changed their energies by −0.09 eV at 0 and −0.07 eV at −1. In that cell they and the perfect crystal were last relaxed with four k-points in place of one, which by itself changed their energies by up to 0.01 eV, except that a state with a trapped or a widely spread carrier kept one, and takes that change from a state without it. DD-RSH-CAM wasn't run in that cell, and its energies at those charges are given the same changes. Any other charge takes the change of the nearest one that was repeated.", "Its levels in DD-RSH-CAM aren't settled, since at a charge of 0 a carrier has a wide orbital, which in so small a cell gains up to 0.2 eV too much by exchange with itself.", "Counting from the valence-band top, the study from r²SCAN+rVV10's energies, in HSE06's gap of 1.9 eV, has (0/−1) not settled.", "These further numbers aren't settled. A state at a charge of +2 isn't counted, since some of the charge is in a band. If it is counted, then by DD-RSH-CAM's own states, at +2, 0, −1 and −2, (+2/0) lies 0.09 eV above the valence-band top, and (0/−1) lies 0.21 eV above the valence-band top. The energy of so spread a hole depends on the cell. At its one k-point, the perfect crystal's highest filled level lies 0.21 eV below the valence-band top, and the hole gains up to 0.23 eV by exchange with itself."]}, "run_times": ["HSE06 single point, with a search for lower states, in our DFT code (54 atoms): 422 s on 8 vCPUs (AMD EPYC).", "HSE06 relaxation, with a search for lower states, in our DFT code, 7 runs (54 atoms): 241 to 4,053 s each on 8 vCPUs (AMD EPYC, Intel Xeon).", "HSE06 band edges of the host in our DFT code, 2 runs (3 atoms): 14 to 30 s each on 16 vCPUs (Intel Xeon).", "HSE06 relaxation of the host's own cell in our DFT code (3 atoms): 13 s on 8 vCPUs (Intel Xeon).", "DD-RSH-CAM single point, with a search for lower states, in our DFT code (54 atoms): 609 s on 8 vCPUs (Intel Xeon).", "DD-RSH-CAM relaxation, with a search for lower states, in our DFT code, 7 runs (54 atoms): 622 to 5,576 s each on 8 vCPUs (AMD EPYC, Intel Xeon).", "DD-RSH-CAM band edges of the host in our DFT code, 2 runs (3 atoms): 13 to 16 s each on 16 vCPUs (AMD EPYC, Intel Xeon).", "DD-RSH-CAM relaxation of the host's own cell in our DFT code (3 atoms): 11 s on 8 vCPUs (AMD EPYC).", "HSE06 single point of a reference in our DFT code, 2 runs (2 atoms): 29 to 30 s each on 8 vCPUs (AMD EPYC).", "r²SCAN+rVV10 single point, with a search for lower states, in our DFT code, 2 runs (54 atoms): 103 to 214 s each on 8 vCPUs (Intel Xeon).", "r²SCAN+rVV10 single point of a reference in our DFT code, 2 runs (2 atoms): 6 to 21 s each on 8 vCPUs (AMD EPYC, Intel Xeon)."]}